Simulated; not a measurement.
{"formula": "BaFe12O19", "space_group": "P6_3/mmc", "property": "the gap and the moments in HISS, a hybrid with two range separations", "method": {"name": "a middle-range hybrid, starting from the crystal as relaxed in r²SCAN+U (U = 2.5 eV on Fe)", "program": "dft", "run_in": "HISS", "in_general": "HISS has exact exchange only at middle range (Lucero et al., 2012). Spin–orbit coupling and zero-point motion are left out. Allowing for those, in our tests it usually beat HSE06 in main-group semiconductors above 1.5 eV (tetrahedral ones mostly within 0.3), copper and silver halides, and wide-gap ionic crystals, though there it stays too narrow. Narrower gaps were too wide, and transition-metal oxides' by up to 3 eV. The DFT code gives the levels and the moments, and our own scripts find the band edges among them.", "caveats": ["The authors of HISS fitted its three parameters partly to the band gaps of a small set of solids, and this crystal may have been among them."]}, "notes": ["The DFT code calculated the crystal as relaxed in r²SCAN+U, with no atom moved and in its magnetic order, in HISS, which has exact exchange only at middle range, on PBE: at most 36%, where two electrons are 0.8 Å apart, and none where they meet or are far apart."], "structure": {"cell": {"a": 5.912, "c": 23.184}, "sites": [["Ba", "2c", "1/3", "2/3", 0.25], ["Fe", "2a", 0, 0, 0], ["Fe", "2b", 0, 0, 0.25], ["Fe", "4f", "1/3", "2/3", 0.5273], ["Fe", "4f", "1/3", "2/3", 0.6904], ["Fe", "12k", 0.1686, 0.3372, 0.1083], ["O", "4e", 0, 0, 0.1514], ["O", "4f", "1/3", "2/3", 0.0548], ["O", "6h", 0.818, 0.636, 0.25], ["O", "12k", 0.1566, 0.3132, 0.5521], ["O", "12k", 0.4977, -0.0046, 0.1494]], "relaxed_in": "r²SCAN+U (U = 2.5 eV on Fe)", "starting_structure": "a measured one from the Crystallography Open Database"}, "values": {"band_gap_by_HISS_in_eV": 3.56, "excess_of_the_least_direct_gap_over_the_band_gap_by_HISS_in_eV": 0.43}, "notes_on_the_results": {"notes": ["Band gap (HISS): 3.56 eV, from the top of the valence bands at Γ in the majority spin to the bottom of the conduction bands at Γ in the other. The least direct gap within one spin is 3.99 eV, at Γ. r²SCAN+U's own gap is 1.80 eV, and its least direct gap within one spin is 2.19 eV.", "Moments in HISS: Fe1 4.08 (3.96 before), Fe2 3.86 (3.73 before), Fe3 3.89 (3.75 before), Fe4 4.05 (3.90 before), Fe5 4.01 (3.90 before), O1 0.36 (0.38 before), O5 0.17 (0.18 before) μB, with a net moment of 20.00 μB per formula unit."]}, "run_times": {"this_calculation": ["HISS single point (64 atoms, 9 k-points, spin-polarised): 3.4 min on 32 vCPUs (AMD EPYC)."]}}